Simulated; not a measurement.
{"step": "SiHCl3* → SiHCl2* + Cl*", "covered_by": "PF3*, 6 in the cell, or 3.8 a nm²", "face": "MnP-type RhSi(011)", "about": "Part of a network of reactions for the thermal atomic layer deposition of RhSi on itself. The slab was cut from the crystal at rev-vdW-DF2's lattice (a = 5.570, b = 3.107, c = 6.393 Å), and is 7.0 Å thick, with its lowest 50% of atoms held and Si outermost. In rev-vdW-DF2 it had the lowest surface energy of 38 endings of 9 low-index faces that aren't polar, each in its smallest cell, at chemical potentials midway between those of the film's equilibria with its two neighbouring solids. In rev-vdW-DF2's tests of this slab with Cl, CO and an adatom, a finer k-mesh than the energies' moved an energy of adsorption by up to 0.02 eV (1.2%), and more held layers by 0.05 eV (3.8%), where the percentages are of those energies' mean size. The film is taken to be this form of the crystal, though it may grow in another, or be amorphous.", "method": "Plane-wave PAW DFT in our DFT code. rev-vdW-DF2 made the structures and vibrations, from starts that learned potentials proposed, and r²SCAN+rVV10, optB88-vdW and RPBE are single points on those structures. optB88-vdW is close kin to rev-vdW-DF2, so their agreement shows little. RPBE has no dispersion, so it binds large fragments too weakly, to the slab and to each other. A star marks what is adsorbed. Energies are electronic, with no zero-point energy unless they say so. PET-MAD ran with D3 dispersion. The slab is Rh48Si48, with its lowest 48 atoms held, in a cell of 1.58 nm² by 25 Å, with a dipole correction. Its k-mesh is 2×2 shifted for structures and 2×2 shifted for energies, which are extrapolated from a Gaussian smearing of 0.2 eV. Each energy had a search for lower electronic states. rev-vdW-DF2's also tested for a magnet, and the other methods have spin only where it found one. In a bond or a structure the slab's atoms are marked (s) and the layer's (l), and z is from the slab's highest atom under the layer alone. Atoms count as bonded within 1.22 times the sum of their covalent radii plus 0.1 Å, and hollows of different stacking aren't told apart. Wavenumbers are with the slab held still, so by the reduced mass the stretch of a bond to one of its atoms is too low, by up to about half where that atom is much the lighter. The layer is held still too, so the stretch of a heavy atom's bond to one of its light atoms can be several times too low. The layer's copies are spectators, and whatever the equation names is added to them. Every structure has that same count, which stay whole on the slab but are arranged anew, and its energy is taken against the layer alone, as its own search arranged it, which needn't be the lowest way. What is added can squeeze the spectators into the rest of a small cell, which can cost more than on a wide face at this coverage. Only a metal atom that is added, bare or in a complex, may bond to spectators, and not if one of its ligands is their like. Any other bond to one counts as another species, and so as another step. Whether such a layer would form, or last at a process's temperature, isn't tested here. Each reactant and product is at its lowest found, in a cell of its own with the whole layer. But SiHCl3* was sought by landing the free molecule, so a lower form may lie behind a barrier. A path may pass through such a form, and the values still count from the given one.", "the_layer_alone_in_rev-vdW-DF2": {"copies_by_their_bonds": {"P to 1 Rh": 6}}, "search": "The learned potential PET-MAD began 18 scans and 40 guesses with the bonds half made, tried tops in 64 further arrangements of the spectators, and refined the lowest. DFT tried 1 of its lowest paths, and a lower one may exist. Moves between sites, of the spectators too, are taken to be faster than the step.", "known_errors": ["Against 15 barriers of small molecules on Ru, Rh, Ir and NiAl, derived from measurements (three are those of functionals that match molecular beams, one of them RPBE), the mean absolute error was 0.41 eV (46% of the mean size) in rev-vdW-DF2, 0.50 (55%) in r²SCAN+rVV10, 0.35 (39%) in optB88-vdW and 0.16 (18%) in RPBE. On average rev-vdW-DF2 put the 7 from the gas 0.56 eV (77%) too low, the 5 splittings on the surface 0.29 eV (31%) too low and the 3 recombinations 0.28 eV (22%) too high. In rev-vdW-DF2, 29 differences between them of over 0.2 eV (0.87 on average) were 58% off, and 86% had the right sign. So rev-vdW-DF2 missed our pass mark (0.2 eV and 25%, with differences under 50% off and 85% right in sign). RPBE met it. Trends between faces are barely tested. No measured case had a halogen, a precursor or a large ligand, or was on Mo or a silicide.", "That check is of clean faces. Among spectators only two values were checked, water's binding among O on Ru and CO's barrier to burning among O on Rh (with 0.44 of a layer, against the measured 0.5), and the mean absolute error was 0.18 eV (20% of the mean size) in rev-vdW-DF2, 0.33 (37%) in r²SCAN+rVV10, 0.18 (21%) in optB88-vdW and 0.27 (30%) in RPBE. These are too few for a pass.", "A lower arrangement may exist. A fragment that is no step's reactant has seldom had such a start.", "Of 161 random states and tops on covered faces, a search twice as long from another seed found one lower by over 0.1 eV for 29 (18%), by 1.12 eV at most, and only a higher one for 25. It found one for 1 of the 2 that had none.", "In 14 random cases with no spin in the narrower cells, VASP's r²SCAN+rVV10 gave the saddles' heights over their two ends within 0.008 eV of this program's on average (1.0% of their mean size), and 0.04 eV at worst."], "outcome": "The top is a saddle that was converged on DFT's forces, with a negative curvature along its mode. DFT relaxations from its two sides gave the structures before and after it. Those could stop at 0.05 eV/Å, so either may be a shelf and no true minimum.", "top_above_the_reactants_eV": {"covered": {"rev-vdW-DF2": 1.35, "r²SCAN+rVV10": 1.37, "optB88-vdW": 1.35, "RPBE": 2.19, "range": "0.84 eV, 54% of their mean size (0.02 eV without RPBE)"}}, "top_above_the_free_molecule_eV": {"covered": {"rev-vdW-DF2": 0.96, "r²SCAN+rVV10": 0.9, "optB88-vdW": 0.77, "RPBE": 2.49, "range": "1.72 eV, 134% of their mean size (0.19 eV without RPBE)", "signs": "agree"}}, "rates": {"about": "By transition-state theory, at kT/h over the highest in free energy of the top and the two sides, with no tunnelling, diffusion or count of equivalent paths. Where two fragments meet, a constant is per site, and is to be multiplied by both coverages. The adsorbate's atoms vibrate harmonically on a rigid slab, with imaginary modes and those under 50 cm⁻¹ raised to that, which understates the entropy of what is loosely bound. They leave out the layer's own vibrations and the entropy of its arrangements. The products apart have no energy here, so no rise to them is counted.", "°C": [200, 300, 400], "forward": {"rev-vdW-DF2_zero_point_change_to_the_top_eV": -0.02, "rev-vdW-DF2_prefactor_over_the_top_at_300_°C_per_s": "6.7e+11", "log10_rate_constant_per_s": {"rev-vdW-DF2": [-2.4, 0.1, 1.9], "r²SCAN+rVV10": [-2.5, 0.0, 1.8], "optB88-vdW": [-2.3, 0.2, 1.9], "RPBE": [-11.3, -7.3, -4.4], "range": [9.0, 7.5, 6.3], "range_without_RPBE": [0.2, 0.2, 0.1]}}, "from_the_gas": {"about": "Of an ideal gas that is trapped at every collision, and then either leaves or takes this step, on 15 sites a nm². It assumes a free way to where the path begins, which may be a ready hole in the layer, so the real chance may be orders of magnitude lower.", "collisions_per_site_and_s_at_10_Pa": [6900.0, 6300.0, 5800.0], "log10_chance_per_collision_if_the_way_in_is_free": {"rev-vdW-DF2": [-14.9, -12.9, -11.5], "r²SCAN+rVV10": [-14.3, -12.4, -11.1], "optB88-vdW": [-12.9, -11.3, -10.1], "RPBE": [-31.2, -26.4, -23.0], "range": [18.3, 15.1, 12.9], "range_without_RPBE": [2.0, 1.6, 1.4]}}}, "in_rev-vdW-DF2": {"apart": {"SiHCl3*": "it lies clear of the slab"}, "along_the_path": {"before": {"eV_against_the_top_on_the_structures_mesh": -1.28, "parting_Si2–Cl5_Å": 2.06, "bonded": "it lies clear of the slab"}, "top": {"eV_against_the_top_on_the_structures_mesh": 0.0, "parting_Si2–Cl5_Å": 2.33, "bonded": "Cl to 1 Si"}, "after": {"eV_against_the_top_on_the_structures_mesh": -1.49, "parting_Si2–Cl5_Å": 3.64, "bonded": "Si to 1 Si; Cl to 1 Si"}}, "at_the_top": {"bonds_to_the_slab_Å": {"Cl5–Si(s)": [2.32]}, "own_bonds_Å": {"Cl1–Si2": 2.08, "Si2–H3": 1.48, "Si2–Cl4": 2.04, "Si2–Cl5": 2.33}, "bader_charge_e": -0.21, "bader_charges_e": {"Cl1": -0.69, "Si2": 2.44, "H3": -0.59, "Cl4": -0.71, "Cl5": -0.66}, "work_function_eV": {"the_layer_alone": 5.35, "with_it": 5.17}, "wavenumbers_cm-1": "174i 27 64 73 88 100 147 182 203 249 455 547 692 873 2197", "to_the_nearest_spectators_Å": ["Cl5–F(l) 3.00", "Si2–F(l) 3.00", "Cl5–P(l) 3.51"], "structure_Å": "Cl1 0.00 0.00 3.18; Si2 1.77 1.10 3.13; H3 1.72 1.75 4.46; Cl4 3.40 -0.14 3.04; Cl5 2.83 3.04 2.43; Si(s) 3.00 3.51 0.15; F(l) 5.75 3.60 2.84; F(l) -0.40 3.11 2.63; P(l) 1.52 6.24 1.81"}}, "notes": ["SiHCl3* is bound differently on the clean face (H to 1 Rh), so the two faces' values are of unlike states.", "The clean face's top is no saddle.", "In RPBE the reactant lies above the free molecule at this structure, so barriers and rates from that state mean little there."], "run_times": ["a search for a fragment's layers with the learned potential PET-MAD (144 atoms): 4,945 s on 16 vCPUs (AMD EPYC).", "anneals by molecular dynamics, and relaxations with a learned potential, and not DFT (120 atoms): 71 s on one shared H100.", "relaxations with a learned potential, and not DFT (120 atoms): 2 s on one shared H100.", "rev-vdW-DF2 relaxation of a slab in our DFT code, 5 runs (120 atoms): 130 to 504 s each on 16 vCPUs (AMD EPYC, Intel Xeon).", "rev-vdW-DF2 single point on a slab in our DFT code, with a search for lower electronic states, 3 runs (120 to 125 atoms): 35 to 600 s each on 16 vCPUs (AMD EPYC, Intel Xeon).", "a search for a fragment's poses with the learned potential PET-MAD (101 atoms): 666 s on 16 vCPUs (AMD EPYC).", "a search for a step's saddles with the learned potential PET-MAD, 2 runs (101 to 125 atoms): 2,792 to 3,553 s each on 16 vCPUs (AMD EPYC, Intel Xeon).", "a search for a fragment's poses among spectators with the learned potential PET-MAD (125 atoms): 985 s on 16 vCPUs (Intel Xeon).", "rev-vdW-DF2 search for a saddle and its ends in our DFT code, with the learned potential PET-MAD choosing the steps (125 atoms): 993 s on 16 vCPUs (AMD EPYC).", "r²SCAN+rVV10 single point on a slab in our DFT code, with a search for lower electronic states, 2 runs (120 to 125 atoms): 197 to 250 s each on 16 vCPUs (AMD EPYC).", "optB88-vdW single point on a slab in our DFT code, with a search for lower electronic states, 2 runs (120 to 125 atoms): 51 to 55 s each on 16 vCPUs (AMD EPYC).", "RPBE single point on a slab in our DFT code, with a search for lower electronic states, 2 runs (120 to 125 atoms): 37 to 44 s each on 16 vCPUs (AMD EPYC, Intel Xeon).", "rev-vdW-DF2 force constants of an adsorbate by finite differences in our DFT code (125 atoms): 1,235 s on 16 vCPUs (AMD EPYC)."]}